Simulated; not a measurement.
{"formula": "BAs", "space_group": "F-43m", "property": "relaxed structure and ground state", "method": {"name": "AM05", "program": "VASP 6.6.1", "in_general": "The crystal is relaxed with density functional theory in VASP, a plane-wave PAW code, using AM05, a GGA functional, with spin. DFT starts from a learned potential's guess (PET-MAD or PET-OMat) where that lies near the starting structure, and from the starting structure too where the guess goes far. A few collinear magnetic orders are tried wherever a moment survives, and the relaxation keeps the starting symmetry unless such an order lowers it. All this is at 0 K, for perfectly ordered crystals, without zero-point energy, spin–orbit coupling, a Hubbard U or long-range dispersion forces. VASP gives the energies, forces and stresses, and our own optimiser moves the atoms and the cell, with the stress corrected for the finite cutoff."}, "structure": {"cell": {"a": 4.765}, "sites": [["B", "4a", 0, 0, 0], ["As", "4c", 0.25, 0.25, 0.25]], "relaxed_in": "AM05", "starting_structure": "a measured one from the Crystallography Open Database", "before_relaxation": {"space_group": "F-43m", "cell": {"a": 4.777}, "sites": [["B", "4a", 0, 0, 0], ["As", "4c", 0.25, 0.25, 0.25]]}}, "values": {"volume_Å3_per_atom": 13.52, "density_g_per_cm3": 5.26, "formation_energy_eV_per_atom": -0.045, "band_gap_eV": 1.12, "least_direct_gap_eV": 3.25, "magnetic_order": "none"}, "measured": ["Measured at an unlisted temperature: a = 4.777 Å (Wyckoff, Crystal Structures, volume 1, 1963; COD 9008833). The relaxed volume is 0.8% smaller."], "notes_on_the_results": {"notes": ["Relaxed BAs: space group F-43m, 2 atoms in the primitive cell, 13.52 Å³ per atom, 5.26 g/cm³", "Neighbours: B has 4 As at 2.06 Å. As has 4 B at 2.06 Å.", "Formation energy: −0.045 eV per atom, from α-rhombohedral B (space group R-3m) and grey As (space group R-3m).", "Magnetism: no moments survive from a start with parallel spins.", "Band gap (AM05): 1.12 eV, indirect, from Γ to a point near k = (0.78, 0, 0). The least direct gap is 3.25 eV, at Γ. Here k is in the reciprocal axes of the conventional cell."]}, "run_times": {"this_calculation": ["VASP, AM05 single point, 2 runs (2 atoms): 6 s (9×9×9 k-mesh) and 10 s (6×6×6 k-mesh, spin-polarised, light settings) on 16 vCPUs (AMD EPYC).", "The learned potential PET-OMat, finite-difference Hessian to precondition DFT's relaxation (2 atoms): 7 s on 4 vCPUs (AMD EPYC).", "VASP, AM05 relaxation (2 atoms, 6×6×6 k-mesh, 3 steps): 12 s on 16 vCPUs (AMD EPYC).", "VASP, AM05 single point with band energies (2 atoms, 7×7×7 k-mesh, bands at 81 k-points): 12 s on 16 vCPUs (AMD EPYC).", "Together these used 11 vCPU-minutes."]}}